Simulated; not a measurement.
{"formula": "Sc4Ni2InSi4", "space_group": "C2/m", "property": "orbital make-up of the electronic states", "method": {"name": "r²SCAN, with Löwdin's projections of the states", "program": "our DFT code", "known_error": "In our tests on 61 crystals, our DFT code and VASP agreed within 0.05 eV on a centre and 1 point on a share nine times in ten, but another choice of orbitals often changes a share by 10 to 60% of itself, and typically moves a centre by 0.1 eV, or by 0.3 for an early metal's d and 0.7 for a metal's p."}, "notes": ["Our DFT code projects the states on free atoms' orbitals, made orthogonal by Löwdin's method, and our own script averages over energy, so counts and shares are approximate.", "A shell's centre is the mean energy of the middle 80% of its filled states, over all its element's atoms, and its marks are the means around their 10% and 90% points. Its count includes its share of the bonds, so a formally empty shell has one too.", "Energies are from the Fermi level, and states are counted down to −12 eV, or −17 for Sc 3d, In 5s, In 5p and Si 3p. A shell may have gaps between its marks, so its centre is a mean and needn't be a level. Weight in a distant band can pull a mark far out, and the centre too.", "Densities of states are of both spins, and are converged to about 5%, except beside narrow peaks and in dips. Those at the Fermi level are averaged over about 0.1 eV, so beside a steep edge they take in its tail.", "The rest of the states lies in shells that aren't named, such as most elements' outer s, or in no orbital, as between the atoms. Most metals' empty p shells aren't projected on, so their neighbours' counts and shares take in part of that weight.", "The d shell of Sc is wide enough to take in part of the neighbours' states, so its weight in the filled states and at the Fermi level can be too high.", "These states are calculated without spin–orbit coupling, which would split In 5p."], "structure": {"cell": {"a": 14.51, "b": 3.951, "c": 6.658, "beta": 108.33}, "sites": [["Sc", "4i", 0.3427, 0, 0.0658], ["Sc", "4i", 0.4138, 0, 0.6157], ["Ni", "4i", 0.2208, 0, 0.6234], ["In", "2a", 0, 0, 0], ["Si", "4i", 0.0677, 0, 0.6549], ["Si", "4i", 0.1996, 0, 0.2569]], "relaxed_in": "r²SCAN", "starting_structure": "a calculated one, made by putting other elements into a structure from the Materials Project or the Crystallography Open Database and relaxing it with the learned potential PET-OMat"}, "values": {"filled_shells": {"Sc 3d": {"electrons_per_atom": 2.0, "centre_eV": -2.1, "lower_mark_eV": -6.3, "upper_mark_eV": -0.3}, "Ni 3d": {"electrons_per_atom": 8.9, "centre_eV": -2.39, "lower_mark_eV": -3.8, "upper_mark_eV": -0.9}, "In 5s": {"electrons_per_atom": 1.1, "centre_eV": -6.47, "lower_mark_eV": -9.6, "upper_mark_eV": -2.8}, "In 5p": {"electrons_per_atom": 2.4, "centre_eV": -3.46, "lower_mark_eV": -8.7, "upper_mark_eV": -0.9}, "Si 3p": {"electrons_per_atom": 3.2, "centre_eV": -3.27, "lower_mark_eV": -6.2, "upper_mark_eV": -0.9}}, "states_at_the_fermi_level_per_eV_per_atom": 0.31, "mean_states_per_eV_per_atom_in_ranges_from_the_fermi_level": {"−1.5 to 0 eV": 0.59, "−0.3 to 0 eV": 0.53, "0 to 0.3 eV": 0.28, "0 to 1.5 eV": 0.5}, "shares_at_the_fermi_level_percent": {"Sc 3d": 47, "Ni 3d": 22, "Si 3p": 20, "In 5p": 3, "the rest": 7}, "states_at_the_fermi_level_per_eV_per_atom_of_its_element": {"Sc 3d": 0.41, "Ni 3d": 0.39, "In 5s": 0.016, "In 5p": 0.1, "Si 3p": 0.17}}, "ground_state": {"method": "r²SCAN", "program": "our DFT code", "energy_above_hull_meV_per_atom": 0, "magnetic_order": "none"}, "notes_on_the_results": {"notes": ["Within 1.5 eV of the Fermi level the density of states, per eV and atom and averaged over about 0.1 eV, is highest (0.89) at +1.45 eV. Within 1.5 eV of the Fermi level it is lowest (0.25) at +0.10 eV."]}, "run_times": {"this_property": ["Our DFT code, r²SCAN single point with density of states (11 atoms, 486 k-points, 3,179-point k-mesh for the density of states): 69 s on 16 vCPUs (AMD EPYC)."]}}